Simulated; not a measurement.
{"formula": "HfSn(PO4)2", "space_group": "C2/m", "property": "infrared spectrum", "method": {"name": "r²SCAN, from the harmonic vibrations at Γ and the Born charges", "program": "dft", "known_error": "In our tests of r²SCAN on 200 measured infrared and Raman lines of 41 crystals, half of the frequencies were within 1.6% and nine in ten within 7%, soft ones worst, but no intensity was compared with a measurement."}, "notes": ["By symmetry, the optical modes are 9Ag + 6Bg, seen in Raman spectra alone; and 7Au + 11Bu, seen in infrared spectra alone.", "Only a few kinds of bond are examined in naming a mode's motion, so it may also stretch others.", "The lines are at their harmonic, transverse frequencies, and a negative one is imaginary. Stability away from Γ wasn't calculated. Intensities are areas, averaged over directions and for a mole of the formula as it's written. A relative one has the largest as 100, and is null where symmetry forbids the line. Brackets give the direction of the field that is absorbed. Only the main shares of the kinetic energy are given.", "The values leave out spin–orbit coupling.", "The remaining notes are on the crystal's structure and ground state.", "The gap in r²SCAN is typically 20 to 30% too narrow, by our tests."], "caution": "Some of these results are doubtful; see the notes after them.", "values": {"infrared_active_lines": 18, "strongest_line_cm-1": null, "as_calculated_for_the_unstable_structure": {"strongest_line_cm-1": 921, "its_intensity_km_per_mol": 3284, "total_intensity_km_per_mol": 12451, "highest_polar_longitudinal_frequency_cm-1": 1178, "lines": [{"frequency_cm-1": -82, "symmetry": "Bu (⊥ b)", "relative_intensity": 19, "raman_active": false, "kinetic_energy": "Sn 58%, O 35%"}, {"frequency_cm-1": 16, "symmetry": "Au (∥ b)", "relative_intensity": 2, "raman_active": false, "kinetic_energy": "Sn 69%, O 17%"}, {"frequency_cm-1": 48, "symmetry": "Bu (⊥ b)", "relative_intensity": 13, "raman_active": false, "kinetic_energy": "Sn 64%, O 22%"}, {"frequency_cm-1": 92, "symmetry": "Au (∥ b)", "relative_intensity": 0, "raman_active": false, "kinetic_energy": "O 80%", "motion": "turns PO₄ groups"}, {"frequency_cm-1": 117, "symmetry": "Bu (⊥ b)", "relative_intensity": 2, "raman_active": false, "kinetic_energy": "O 70%", "motion": "turns PO₄ groups"}, {"frequency_cm-1": 125, "symmetry": "Bg", "relative_intensity": null, "raman_active": true, "kinetic_energy": "O 100%", "motion": "turns PO₄ groups"}, {"frequency_cm-1": 134, "symmetry": "Ag", "relative_intensity": null, "raman_active": true, "kinetic_energy": "O 79%, P 21%"}, {"frequency_cm-1": 165, "symmetry": "Au (∥ b)", "relative_intensity": 4, "raman_active": false, "kinetic_energy": "O 90%", "motion": "turns PO₄ groups"}, {"frequency_cm-1": 183, "symmetry": "Bg", "relative_intensity": null, "raman_active": true, "kinetic_energy": "O 79%, P 21%", "motion": "shifts PO₄ groups"}, {"frequency_cm-1": 200, "symmetry": "Bu (⊥ b)", "relative_intensity": 15, "raman_active": false, "kinetic_energy": "Hf 55%, O 28%"}, {"frequency_cm-1": 216, "symmetry": "Ag", "relative_intensity": null, "raman_active": true, "kinetic_energy": "O 72%, P 28%", "motion": "shifts PO₄ groups"}, {"frequency_cm-1": 231, "symmetry": "Au (∥ b)", "relative_intensity": 16, "raman_active": false, "kinetic_energy": "O 68%, Hf 28%"}, {"frequency_cm-1": 265, "symmetry": "Bg", "relative_intensity": null, "raman_active": true, "kinetic_energy": "O 96%", "motion": "turns PO₄ groups"}, {"frequency_cm-1": 286, "symmetry": "Bu (⊥ b)", "relative_intensity": 19, "raman_active": false, "kinetic_energy": "Hf 43%, O 43%"}, {"frequency_cm-1": 353, "symmetry": "Ag", "relative_intensity": null, "raman_active": true, "kinetic_energy": "O 81%, P 19%"}, {"frequency_cm-1": 384, "symmetry": "Bu (⊥ b)", "relative_intensity": 5, "raman_active": false, "kinetic_energy": "O 98%", "motion": "bends PO₄ groups"}, {"frequency_cm-1": 410, "symmetry": "Au (∥ b)", "relative_intensity": 2, "raman_active": false, "kinetic_energy": "O 99%", "motion": "bends PO₄ groups"}, {"frequency_cm-1": 412, "symmetry": "Ag", "relative_intensity": null, "raman_active": true, "kinetic_energy": "O 100%", "motion": "bends PO₄ groups"}, {"frequency_cm-1": 457, "symmetry": "Bg", "relative_intensity": null, "raman_active": true, "kinetic_energy": "O 100%", "motion": "bends PO₄ groups"}, {"frequency_cm-1": 515, "symmetry": "Bu (⊥ b)", "relative_intensity": 9, "raman_active": false, "kinetic_energy": "O 69%, P 30%", "motion": "bends PO₄ groups"}, {"frequency_cm-1": 537, "symmetry": "Ag", "relative_intensity": null, "raman_active": true, "kinetic_energy": "O 69%, P 31%", "motion": "bends PO₄ groups"}, {"frequency_cm-1": 554, "symmetry": "Au (∥ b)", "relative_intensity": 5, "raman_active": false, "kinetic_energy": "O 59%, P 39%", "motion": "bends PO₄ groups"}, {"frequency_cm-1": 562, "symmetry": "Bg", "relative_intensity": null, "raman_active": true, "kinetic_energy": "O 61%, P 39%", "motion": "bends PO₄ groups"}, {"frequency_cm-1": 614, "symmetry": "Bu (⊥ b)", "relative_intensity": 11, "raman_active": false, "kinetic_energy": "O 65%, P 33%", "motion": "bends PO₄ groups"}, {"frequency_cm-1": 644, "symmetry": "Ag", "relative_intensity": null, "raman_active": true, "kinetic_energy": "O 76%, P 24%", "motion": "bends PO₄ groups"}, {"frequency_cm-1": 921, "symmetry": "Au (∥ b)", "relative_intensity": 100, "raman_active": false, "kinetic_energy": "O 61%, P 39%", "motion": "stretches P–O antisymmetrically"}, {"frequency_cm-1": 947, "symmetry": "Bu (⊥ b)", "relative_intensity": 52, "raman_active": false, "kinetic_energy": "O 74%, P 26%", "motion": "stretches P–O"}, {"frequency_cm-1": 948, "symmetry": "Bg", "relative_intensity": null, "raman_active": true, "kinetic_energy": "O 64%, P 36%", "motion": "stretches P–O antisymmetrically"}, {"frequency_cm-1": 979, "symmetry": "Ag", "relative_intensity": null, "raman_active": true, "kinetic_energy": "O 77%, P 23%", "motion": "stretches P–O"}, {"frequency_cm-1": 1021, "symmetry": "Bu (⊥ b)", "relative_intensity": 49, "raman_active": false, "kinetic_energy": "O 88%", "motion": "stretches P–O"}, {"frequency_cm-1": 1048, "symmetry": "Ag", "relative_intensity": null, "raman_active": true, "kinetic_energy": "O 88%", "motion": "stretches P–O"}, {"frequency_cm-1": 1092, "symmetry": "Bu (⊥ b)", "relative_intensity": 57, "raman_active": false, "kinetic_energy": "O 57%, P 43%", "motion": "stretches P–O antisymmetrically"}, {"frequency_cm-1": 1189, "symmetry": "Ag", "relative_intensity": null, "raman_active": true, "kinetic_energy": "O 58%, P 42%", "motion": "stretches P–O antisymmetrically"}]}}, "structure": {"cell": {"a": 8.341, "b": 5.349, "c": 7.483, "beta": 89.74}, "sites": [["Hf", "2a", 0, 0, 0], ["Sn", "2c", 0, 0, 0.5], ["P", "4i", 0.3559, 0, 0.7721], ["O", "4i", 0.2329, 0, 0.9249], ["O", "4i", 0.2845, 0, 0.5877], ["O", "8j", 0.0371, 0.2639, 0.2017]], "relaxed_in": "r²SCAN", "starting_structure": "a calculated one from the Alexandria database"}, "ground_state": {"method": "r²SCAN", "program": "dft", "energy_above_hull_meV_per_atom": 55, "magnetic_order": "none"}, "notes_on_the_results": {"notes": ["No line or strength counts as a value, since the structure is unstable.", "The Born charges, as means over directions and each element's atoms, are 5.39 for Hf, 3.53 for Sn, 4.11 for P and −2.14 for O. A line's dipole needn't follow from the mean Born charges, since their principal values run from 2.60 to 4.35 for Sn and from −3.90 to −1.02 for O.", "An imaginary frequency means that in r²SCAN the crystal would distort along that vibration. Moving the atoms along the vibration at 82i cm⁻¹ would lower the space group to Cm."]}, "run_times": {"this_property": ["r²SCAN DFPT Γ-point phonons, permittivity and Born charges with their ground state (12 atoms, 63 k-points, further k-points of its own for the field's response): 42 s on 16 vCPUs (Intel Xeon)."]}}